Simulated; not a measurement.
{"formula": "LiTaO3", "space_group": "Pnma", "property": "point defect", "of": {"defect": "Li on Ta's site"}, "method": {"name": "HSE06 supercell at one k-point, with the atoms held where r²SCAN left them after a search in PBEsol, and corrected for its size", "program": "VASP 6.6.1, with our DFT code for the band gap and the permittivities, and pydefect 0.10.1 for the correction"}, "notes": ["Charges from +2 to −4 were calculated, in a supercell of 80 atoms whose images lie 9.9 Å apart. There, at one mean-value k-point, away from Γ, VASP relaxed 29 defect structures with PBEsol, and then, with r²SCAN, the best at each charge that the defect held. A relaxation stops, often at its first step in the second functional, once it is predicted to gain under 4 meV more in the first or 8 meV in the second, and that gain is counted. One that runs out of steps may have up to 50 meV left. The size correction (after Kumagai and Oba) uses a static permittivity of 19 to 76 by axis.", "VASP then ran HSE06 on six of the defect's structures and on the perfect cell, with the atoms held. Those are the states that were stable in r²SCAN or might become so, and the hybrid hasn't tested any other charge. The valence-band top is the perfect cell's highest level, moved by r²SCAN's step from its k-point to the true top, and the gap of 4.2 eV is HSE06's by our DFT code. These values leave out spin–orbit coupling, which hardly changes the ground state's gap.", "This Li has no valence electron left to give once the defect's charge is −4, so at 0 the further holes are on the host's atoms. Only the nearest neighbours are listed, so longer bonds may be left out.", "In such a compound of Ta, HSE06's gap may be too wide as well as too narrow, and the levels' depths err with it.", "The remaining notes are on the crystal's structure and ground state.", "In a wide-gap oxide of Ti, V, Nb, Ta, Mo or W, the gap in r²SCAN is typically 0 to 15% below the measured edge of absorption, by our tests."], "caution": "Some of these results are doubtful; see the notes after them.", "structure": {"cell": {"a": 5.076, "b": 8.499, "c": 4.702}, "sites": [["Li", "4a", 0, 0, 0], ["Ta", "4c", 0.0564, 0.25, 0.4431], ["O", "4c", 0.3917, 0.25, 0.6924], ["O", "8d", 0.2022, 0.6023, 0.7068]], "relaxed_in": "r²SCAN", "starting_structure": "a calculated one from the Materials Project"}, "values": {"host_band_gap_eV": 4.24, "stable_charges": null, "transition_levels": [{"charges": "+1/0", "above_valence_band_eV": null, "below_conduction_band_eV": null}, {"charges": "0/-1", "above_valence_band_eV": 1.49, "below_conduction_band_eV": 2.75}, {"charges": "-1/-4", "above_valence_band_eV": 1.7, "below_conduction_band_eV": 2.54}]}, "ground_state": {"method": "r²SCAN", "program": "our DFT code", "energy_above_hull_meV_per_atom": 111, "magnetic_order": "none"}, "notes_on_the_results": {"notes": ["The study in r²SCAN has these doubts. At a charge of +1, but for the move of the valence-band top to HSE06's, holes are bound hardly more deeply than in the perfect crystal, if at all, and may lie on the host. So that charge isn't counted. Whether a charge more positive than 0 is stable isn't known, since that turns on an energy that this method can't give. The hybrid ran only on its structures, so a level beside a charge of +1 isn't settled here either.", "As the Fermi level rises through the gap, the defect's charge seems to go from +1 to 0, then −1, then −4. (+1/0) isn't settled, and came out 1.02 eV above the valence-band top and 3.22 eV below the conduction-band bottom. (0/−1) lies 1.49 eV above the valence-band top and 2.75 eV below the conduction-band bottom. (−1/−4) lies 1.70 eV above the valence-band top and 2.54 eV below the conduction-band bottom. It takes more than one electron at once (negative U), and there the charge −2 lies 0.59 eV higher and −3 lies 0.16 eV higher.", "Counting from the valence-band top, the study from r²SCAN's energies, in the same gap, has (+1/0) at 1.04 eV; (0/−1) at 1.36 eV; (−1/−4) at 1.61 eV. Not all of that study's levels are settled.", "At a charge of −4, it has 5 O at 1.90 to 2.30 Å, where Ta had 6 O at 1.91 to 2.08 Å (of which 1 O is now 3.12 Å away), and lies 0.3 Å off the site, and one O atom has moved 0.8 Å away from the defect's site. At a charge of −1, with one unpaired electron and 88% of the atoms' spin on two O, it has 6 O at 1.91 to 2.31 Å, where Ta had 6 O at 1.91 to 2.08 Å, and lies 0.4 Å off the site, and one O atom has moved 1.2 Å off its site, and two O have formed a bond of 1.36 Å. At a charge of 0, it has 5 O at 1.84 to 2.07 Å, where Ta had 6 O at 1.91 to 2.08 Å (of which 1 O is now 2.32 Å away), and lies 0.6 Å off the site, and one O atom has moved 1.3 Å off its site, and two O have formed a bond of 1.42 Å. At a charge of +1, with one unpaired electron and 87% of the atoms' spin on two O, it has 6 O at 1.86 to 2.25 Å, where Ta had 6 O at 1.91 to 2.08 Å, and lies 0.6 Å off the site, and one O atom has moved 1.3 Å off its site, and two O have formed a bond of 1.43 Å.", "At a charge of −1, HSE06 leaves a force of 1.4 eV/Å, net of any in the perfect cell, on an atom, so that state might gain up to some tenths of an eV by relaxing.", "The remaining notes are on the crystal's structure and ground state.", "The crystal lies 111 meV per atom above another structure of this formula, a measured one (COD 2101846) in space group R3c."], "on_the_method": {"known_error": "This sort of defect wasn't checked systematically, but donors' levels deeper than 0.1 eV were 0.3 eV from measured ones on average, and anion vacancies' 0.5 eV."}}, "run_times": {"this_property": ["Our DFT code, r²SCAN single point (20 atoms, 48 k-points): 11 s on 4 vCPUs (AMD EPYC).", "Our DFT code, HSE06 single point (20 atoms, 32 k-points): 26 s on 16 vCPUs (AMD EPYC).", "Our DFT code, r²SCAN single point with band energies (20 atoms, 108 k-points, bands at 4 k-points): 16 s on 4 vCPUs (Intel Xeon Platinum 8488C).", "Our DFT code, r²SCAN DFPT Γ-point phonons, permittivity and Born charges with their ground state (20 atoms, 48 k-points, 192-point k-mesh for the field's response in a reduced basis): 4.0 min on 16 vCPUs (AMD EPYC).", "pydefect, finite-size charge corrections, 35 runs: 2 to 3 s each on 4 vCPUs, summing to 86 s.", "Its runs, timed or not, include those on the perfect crystal, and the semilocal search for the defect's structures."]}}